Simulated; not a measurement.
{"formula": "Rb6UMo4O18", "space_group": "C2/c", "property": "effective masses", "method": {"name": "r²SCAN without spin–orbit coupling or phonons, as the bare bands' conductivity masses, averaged over each edge's carriers at 300 K", "program": "The DFT code and BoltzTraP2 26.3.1"}, "notes": ["A carrier's mass is the harmonic mean over directions.", "The distance to the next band is the least at one k-point, among the states within 0.1 eV of the edge.", "A density-of-states mass gives the effective density of states at 300 K, and can lie under the conductivity mass where a band isn't parabolic.", "Values are capped at 50 mₑ. A heavier mass is only rough, and the interpolation's noise can make it far too light.", "In reality an actinide's 5f bands are much changed by spin–orbit coupling and by correlation, which are left out, so the figures for any edge that is made of them are only a rough guide.", "Coordinates of k are in the reciprocal axes of the conventional cell.", "The remaining notes are on the crystal's structure and ground state.", "Where empty 5f levels set the gap, that in r²SCAN can be far narrower than a hybrid functional's, and we haven't tested it against measurement.", "With spin–orbit coupling a gap in r²SCAN is usually too narrow, so it needn't be nearer the real one than the gap without."], "caution": "Some of these results are doubtful; see the notes after them.", "values": {"electron_mass_mₑ": "over 50", "electron_masses_by_direction_mₑ": {"at 3° from c": "over 50", "across that direction": "over 50"}, "electron_density_of_states_mass_mₑ": 27, "effective_density_of_conduction_states_at_300_K_per_cm3": 3.4e+21, "conduction_bottom_at": "Γ", "distance_to_the_next_conduction_band_eV": 0.0, "hole_mass_mₑ": 11, "hole_masses_by_direction_mₑ": {"along c": 9.3, "along b": 10, "normal to the bc plane": 15}, "hole_density_of_states_mass_mₑ": 6.2, "effective_density_of_valence_states_at_300_K_per_cm3": 3.8e+20, "valence_top_at": "zone-boundary point k = (1, 0, 0)", "distance_to_the_next_valence_band_eV": 0.0}, "structure": {"cell": {"a": 17.332, "b": 11.522, "c": 13.984, "beta": 127.67}, "sites": [["Rb", "4e", 0, 0.1822, 0.25], ["Rb", "4e", 0, 0.508, 0.25], ["Rb", "8f", 0.1407, 0.1753, 0.8361], ["Rb", "8f", 0.2126, 0.3613, 0.6671], ["U", "4a", 0, 0, 0], ["Mo", "8f", 0.064, 0.3139, 0.0452], ["Mo", "8f", 0.2381, 0.0596, 0.572], ["O", "8f", 0.0039, 0.0394, 0.877], ["O", "8f", 0.0104, 0.3057, 0.8909], ["O", "8f", 0.0168, 0.384, 0.4385], ["O", "8f", 0.0808, 0.1639, 0.101], ["O", "8f", 0.1432, 0.0955, 0.5889], ["O", "8f", 0.1671, 0.3399, 0.3499], ["O", "8f", 0.1769, 0.3839, 0.1241], ["O", "8f", 0.1869, 0.0636, 0.419], ["O", "8f", 0.2157, 0.4189, 0.8747]], "relaxed_in": "r²SCAN", "starting_structure": "a calculated one from the Materials Project"}, "ground_state": {"method": "r²SCAN", "program": "dft", "energy_above_hull_meV_per_atom": 0, "magnetic_order": "none"}, "notes_on_the_results": {"notes": ["The conduction band comes within 0.02 eV of its bottom at the zone-boundary point k = (1, 0, 0) too.", "Electrons, whose edge lies at Γ: 17000 mₑ at 3° from c and over 100000 across that direction, with a harmonic mean of 41000. Their band comes within 0.02 eV of that edge at the zone-boundary point k = (1, 0, 0), where the gap counts as direct. Their density-of-states mass, with all bands and valleys, is 26.6 mₑ. Two bands meet at the edge, to within 5 meV.", "A check of the slopes at some points suggests that the interpolation makes the holes about 8% too heavy.", "The remaining notes are on the crystal's structure and ground state.", "The ground state's band edges weren't searched for again with spin–orbit coupling, so its gap with that may be too wide."], "on_the_method": {"known_error": "We have no test on bands as narrow as its electrons' and holes', whose masses depend strongly on the functional, and whose real carriers often hop as small polarons."}}, "run_times": {"this_property": ["r²SCAN single point with band energies, 5 runs (58 atoms, 12 k-points): from 17 s (bands at 17 k-points) to 3.3 min (bands at 320 k-points) on 16 vCPUs (AMD EPYC), summing to 7.5 min.", "BoltzTraP2, band interpolation and Boltzmann transport (58 atoms, 25 bands, 127 irreducible k-points): 4 s on 4 vCPUs (AMD EPYC).", "Together these used 2.0 vCPU-hours."]}}